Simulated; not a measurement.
{"pair": "H–Bi", "atomic_numbers": [1, 83], "series": ["Short-range repulsion between H and another atom", "Short-range repulsion between Bi and another atom"], "about": "The energy of two neutral atoms as they're pushed together, over that of the separate atoms in the same method. It sets how an ion scatters and slows in plasma etching, sputtering and implantation. Each value is that of the lowest electronic state found with the nuclei at rest. A real collision can be too fast to stay in that state, and can eject electrons, and in a solid the neighbours change the last few eV.", "method": "All-electron calculations in PySCF, spin-unrestricted, with scalar relativity (spin-free X2C), Gaussian nuclei, density fitting and no spin–orbit coupling. The basis is Dyall's uncontracted all-electron triple-zeta one, to which we added even-tempered diffuse functions, and d and f functions in its gaps. It has no counterpoise correction. Of the functionals, r²SCAN is the main one, and only ωB97M-V has a term for dispersion.", "search": "At each distance r²SCAN searched the spins and the numbers of filled σ, π, δ and φ orbitals, in the like double-zeta basis, with real orbitals and the symmetry C2v. It moved one electron at a time, tried the neighbouring distances' configurations and orbitals, and tried opposite spins on the two atoms. The other methods ranked up to twelve of its configurations within 2 eV of its lowest, in that basis. Its own lowest few and each of theirs were then run in the triple-zeta basis, where each method gives its lowest. They all start from r²SCAN's orbitals, so they can miss a state that it puts higher or lacks, as where Hartree–Fock would part the two spins further, or slide into another of the same symmetry. No solution's stability was tested, so one may be a saddle point, and too high. For each free atom, up to eight within 2 eV were run in every method. A d-block atom was also run from every high-spin filling of its s and d orbitals, and of their hybrids. Under about 100 eV, Hartree–Fock then made a like search of its own for the pair, and gives the lower of its two results. MP2 and CCSD(T) weren't run on that search's states.", "correlated_methods": "CCSD(T) is unrestricted MP2 in the triple-zeta basis, plus the difference between CCSD(T) and MP2 in the double-zeta one, without its highest empty orbitals. For the pair it's the lowest over the configurations that are lowest in r²SCAN, ωB97M-V or MP2. A run with an amplitude over 0.6 has broken down, and isn't counted, for the pair or for an atom. CCSD(T) also needs the same Hartree–Fock determinant in both bases. So under 100 eV it isn't given where a jump in the difference between their MP2 correlation energies suggests otherwise, as at about 0.2% of points. MP2 and CCSD(T) correlate the outer 22 of the 84 electrons, and are given only at distances where a gap still lies between those and the rest. In MP2 tests of four heavy pairs that freeze shallow shells, that raised the repulsion by up to 4% at 20 to 110 eV, and by up to 16% at a few eV.", "formulas": "ZBL, Kr–C and Molière aren't calculations of this pair. They're the general screened Coulomb formulas that simulators of sputtering and implantation use, with the last two on Firsov's screening length, as in SDTrimSP's manual (Mutzke et al., report IPP 2019-02).", "numerical_checks": "A sample of 89 pairs was searched again, about twice as widely. Atoms with open d shells are the hardest to search, and there is one such atom in 39 of those pairs, and two in 14. Of the sample's 1845 distances, the second search was over 0.05 eV lower at 5 (at worst by 0.08 eV, for Mg–La at 2.2 Å, or 4% of its energy of 2.11 eV), and the first at 4 (at worst by 0.12 eV, for Br–Zr at 2 Å, or 7.1% of its energy of -1.67 eV). At 24 test geometries of 12 pairs, a much finer grid, exact integrals on the same density, and dropping fewer nearly dependent functions each moved r²SCAN's repulsion by at most 0.004 eV, and at most 0.7%.", "lab_check": "This sort of pair hasn't been checked against measurements, which we have only for pairs of noble gases. Pairs of noble gases missed our check against 26 curves of 14 pairs, which were fitted to the scattering of fast beams between 1954 and 1974, and mostly come from one review (Leonas, Sov. Phys. Usp. 15, 266 (1973)). At the middles of those curves, from 0.4 to 78 eV, r²SCAN's closest approach is off by a mean 5.4% (the mark was 5%, the signed mean is +3.7% and the worst 13%), CCSD(T)'s by 5.4% and the ZBL formula's by 9.7%. In its changes between pairs, of a mean 0.61 Å, r²SCAN is off by 21% (the mark was a third), with the right sign in 219 of the 222 over 0.1 Å.", "doubts": ["All the methods lack spin–orbit coupling, which is strong in Bi. In rough tests of six pairs with W, Pt, Pb or Bi (smeared r²SCAN without spin, in the double-zeta basis), it raised the repulsion by 8 to 48% at 2 to 5 eV, and moved it by up to 5% near 35 eV, and by at most 0.6% over 200 eV. So the last few eV are probably too low, and the free atom's spin needn't be the real one's."], "free_atoms_in_r²SCAN": {"H": {"spin": 1, "highest_filled_level_eV": -8.03}, "Bi": {"spin": 3, "highest_filled_level_eV": -5.56}}, "energies_eV": [{"distance_Å": 0.07, "r²SCAN": 8886.4, "LDA": 8885.9, "PBE0": 8885.9, "ωB97M-V": 8885.8, "Hartree–Fock": 8886.5, "MP2": 8885.3, "CCSD(T)": 8885.3, "ZBL": 9882.5, "Kr–C": 9368.4, "Molière": 8932.6}, {"distance_Å": 0.1, "r²SCAN": 5055.3, "LDA": 5054.3, "PBE0": 5054.6, "ωB97M-V": 5054.5, "Hartree–Fock": 5055.4, "MP2": 5054.0, "CCSD(T)": 5054.0, "ZBL": 5734.6, "Kr–C": 5319.5, "Molière": 5088.4}, {"distance_Å": 0.125, "r²SCAN": 3445.1, "LDA": 3444.2, "PBE0": 3444.5, "ωB97M-V": 3444.4, "Hartree–Fock": 3445.2, "MP2": 3443.8, "CCSD(T)": 3443.8, "ZBL": 3970.6, "Kr–C": 3630.7, "Molière": 3479.1}, {"distance_Å": 0.15, "r²SCAN": 2452.9, "LDA": 2452.3, "PBE0": 2452.5, "ωB97M-V": 2452.3, "Hartree–Fock": 2453.0, "MP2": 2451.6, "CCSD(T)": 2451.6, "ZBL": 2886.2, "Kr–C": 2610.1, "Molière": 2506.9}, {"distance_Å": 0.2, "r²SCAN": 1370.0, "LDA": 1369.7, "PBE0": 1369.8, "ωB97M-V": 1369.6, "Hartree–Fock": 1370.2, "MP2": 1368.9, "CCSD(T)": 1368.8, "ZBL": 1675.3, "Kr–C": 1493.1, "Molière": 1448.8}, {"distance_Å": 0.25, "r²SCAN": 851.6, "LDA": 851.1, "PBE0": 851.5, "ωB97M-V": 851.3, "Hartree–Fock": 852.2, "MP2": 850.8, "CCSD(T)": 850.8, "ZBL": 1055.2, "Kr–C": 932.1, "Molière": 923.3}, {"distance_Å": 0.3, "r²SCAN": 568.6, "LDA": 567.9, "PBE0": 568.5, "ωB97M-V": 568.4, "Hartree–Fock": 569.6, "MP2": 568.3, "CCSD(T)": 568.2, "ZBL": 701.9, "Kr–C": 615.7, "Molière": 628.2}, {"distance_Å": 0.35, "r²SCAN": 395.2, "LDA": 394.4, "PBE0": 395.2, "ωB97M-V": 395.1, "Hartree–Fock": 396.5, "MP2": 395.2, "CCSD(T)": 395.1, "ZBL": 486.1, "Kr–C": 423.3, "Molière": 447.5}, {"distance_Å": 0.4, "r²SCAN": 281.6, "LDA": 280.8, "PBE0": 281.6, "ωB97M-V": 281.4, "Hartree–Fock": 282.9, "MP2": 281.6, "CCSD(T)": 281.5, "ZBL": 347.3, "Kr–C": 300.0, "Molière": 329.4}, {"distance_Å": 0.45, "r²SCAN": 204.7, "LDA": 204.0, "PBE0": 204.6, "ωB97M-V": 204.5, "Hartree–Fock": 205.9, "MP2": 204.7, "CCSD(T)": 204.6, "ZBL": 254.5, "Kr–C": 217.8, "Molière": 248.3}, {"distance_Å": 0.5, "r²SCAN": 151.5, "LDA": 150.8, "PBE0": 151.5, "ωB97M-V": 151.3, "Hartree–Fock": 152.8, "MP2": 151.5, "CCSD(T)": 151.4, "ZBL": 190.5, "Kr–C": 161.3, "Molière": 190.5}, {"distance_Å": 0.6, "r²SCAN": 87.24, "LDA": 86.5, "PBE0": 87.2, "ωB97M-V": 87.07, "Hartree–Fock": 88.52, "MP2": 87.18, "CCSD(T)": 87.08, "ZBL": 112.1, "Kr–C": 92.83, "Molière": 116.5}, {"distance_Å": 0.7, "r²SCAN": 52.62, "LDA": 51.84, "PBE0": 52.61, "ωB97M-V": 52.49, "Hartree–Fock": 54.02, "MP2": 52.58, "CCSD(T)": 52.52, "ZBL": 69.5, "Kr–C": 56.22, "Molière": 73.7}, {"distance_Å": 0.8, "r²SCAN": 32.4, "LDA": 31.62, "PBE0": 32.41, "ωB97M-V": 32.3, "Hartree–Fock": 33.84, "MP2": 32.37, "CCSD(T)": 32.32, "ZBL": 44.75, "Kr–C": 35.38, "Molière": 47.72}, {"distance_Å": 0.9, "r²SCAN": 19.81, "LDA": 19.07, "PBE0": 19.83, "ωB97M-V": 19.72, "Hartree–Fock": 21.21, "MP2": 19.8, "CCSD(T)": 19.73, "ZBL": 29.68, "Kr–C": 22.94, "Molière": 31.42}, {"distance_Å": 1.0, "r²SCAN": 11.69, "LDA": 11.01, "PBE0": 11.72, "ωB97M-V": 11.6, "Hartree–Fock": 13.0, "MP2": 11.71, "CCSD(T)": 11.61, "ZBL": 20.15, "Kr–C": 15.22, "Molière": 20.96}, {"distance_Å": 1.1, "r²SCAN": 6.38, "LDA": 5.758, "PBE0": 6.415, "ωB97M-V": 6.293, "Hartree–Fock": 7.61, "MP2": 6.431, "CCSD(T)": 6.307, "ZBL": 13.95, "Kr–C": 10.28, "Molière": 14.12}, {"distance_Å": 1.2, "r²SCAN": 2.908, "LDA": 2.327, "PBE0": 2.943, "ωB97M-V": 2.823, "Hartree–Fock": 4.068, "MP2": 2.994, "CCSD(T)": 2.842, "ZBL": 9.82, "Kr–C": 7.043, "Molière": 9.594}, {"distance_Å": 1.3, "r²SCAN": 0.657, "LDA": 0.107, "PBE0": 0.694, "ωB97M-V": 0.578, "Hartree–Fock": 1.771, "MP2": 0.782, "CCSD(T)": 0.606, "ZBL": 7.016, "Kr–C": 4.878, "Molière": 6.564}, {"distance_Å": 1.4, "r²SCAN": -0.772, "LDA": -1.301, "PBE0": -0.734, "ωB97M-V": -0.842, "Hartree–Fock": 0.315, "MP2": -0.608, "CCSD(T)": -0.805, "ZBL": 5.08, "Kr–C": 3.408, "Molière": 4.518}, {"distance_Å": 1.5, "r²SCAN": -1.643, "LDA": -2.161, "PBE0": -1.603, "ωB97M-V": -1.702, "Hartree–Fock": -0.568, "MP2": -1.441, "CCSD(T)": -1.657, "ZBL": 3.723, "Kr–C": 2.398, "Molière": 3.126}], "closest_approach": {"about": "The turning point of a head-on collision with that energy in the centre-of-mass frame, by interpolating each method's energies.", "values": [{"energy_eV": 1, "distance_Å": {"r²SCAN": 1.282, "LDA": 1.254, "PBE0": 1.283, "ωB97M-V": 1.277, "Hartree–Fock": 1.347, "MP2": 1.288, "CCSD(T)": 1.279, "ZBL": 1.967, "Kr–C": 1.756, "Molière": 1.817}, "formulas'_errors_in_%_of_r²SCAN's_distance": {"ZBL": 53.5, "Kr–C": 37.0, "Molière": 41.8}, "of_the_methods_but_Hartree–Fock": {"spread_in_%_of_r²SCAN's_distance": 2.6, "against_ZBL": "all stop the atoms closer together"}}, {"energy_eV": 3, "distance_Å": {"r²SCAN": 1.197, "LDA": 1.177, "PBE0": 1.198, "ωB97M-V": 1.194, "Hartree–Fock": 1.241, "MP2": 1.2, "CCSD(T)": 1.194, "ZBL": 1.572, "Kr–C": 1.436, "Molière": 1.511}, "formulas'_errors_in_%_of_r²SCAN's_distance": {"ZBL": 31.3, "Kr–C": 20.0, "Molière": 26.3}, "of_the_methods_but_Hartree–Fock": {"spread_in_%_of_r²SCAN's_distance": 1.9, "against_ZBL": "all stop the atoms closer together"}}, {"energy_eV": 10, "distance_Å": {"r²SCAN": 1.027, "LDA": 1.016, "PBE0": 1.028, "ωB97M-V": 1.026, "Hartree–Fock": 1.05, "MP2": 1.028, "CCSD(T)": 1.026, "ZBL": 1.195, "Kr–C": 1.107, "Molière": 1.189}, "formulas'_errors_in_%_of_r²SCAN's_distance": {"ZBL": 16.3, "Kr–C": 7.8, "Molière": 15.7}, "of_the_methods_but_Hartree–Fock": {"spread_in_%_of_r²SCAN's_distance": 1.1, "against_ZBL": "all stop the atoms closer together"}}, {"energy_eV": 30, "distance_Å": {"r²SCAN": 0.816, "LDA": 0.811, "PBE0": 0.816, "ωB97M-V": 0.815, "Hartree–Fock": 0.826, "MP2": 0.816, "CCSD(T)": 0.815, "ZBL": 0.897, "Kr–C": 0.837, "Molière": 0.911}, "formulas'_errors_in_%_of_r²SCAN's_distance": {"ZBL": 10.0, "Kr–C": 2.6, "Molière": 11.7}, "of_the_methods_but_Hartree–Fock": {"spread_in_%_of_r²SCAN's_distance": 0.7, "against_ZBL": "all stop the atoms closer together"}}, {"energy_eV": 100, "distance_Å": {"r²SCAN": 0.574, "LDA": 0.573, "PBE0": 0.574, "ωB97M-V": 0.574, "Hartree–Fock": 0.577, "MP2": 0.574, "CCSD(T)": 0.574, "ZBL": 0.623, "Kr–C": 0.586, "Molière": 0.633}, "formulas'_errors_in_%_of_r²SCAN's_distance": {"ZBL": 8.5, "Kr–C": 2.0, "Molière": 10.2}, "of_the_methods_but_Hartree–Fock": {"spread_in_%_of_r²SCAN's_distance": 0.2, "against_ZBL": "all stop the atoms closer together"}}, {"energy_eV": 300, "distance_Å": {"r²SCAN": 0.3904, "LDA": 0.39, "PBE0": 0.3904, "ωB97M-V": 0.3903, "Hartree–Fock": 0.3911, "MP2": 0.3904, "CCSD(T)": 0.3904, "ZBL": 0.4231, "Kr–C": 0.4, "Molière": 0.4161}, "formulas'_errors_in_%_of_r²SCAN's_distance": {"ZBL": 8.4, "Kr–C": 2.5, "Molière": 6.6}, "of_the_methods_but_Hartree–Fock": {"spread_in_%_of_r²SCAN's_distance": 0.1, "against_ZBL": "all stop the atoms closer together"}}, {"energy_eV": 1000, "distance_Å": {"r²SCAN": 0.2321, "LDA": 0.232, "PBE0": 0.2321, "ωB97M-V": 0.2321, "Hartree–Fock": 0.2321, "MP2": 0.232, "CCSD(T)": 0.232, "ZBL": 0.2563, "Kr–C": 0.2421, "Molière": 0.2405}, "formulas'_errors_in_%_of_r²SCAN's_distance": {"ZBL": 10.4, "Kr–C": 4.3, "Molière": 3.6}, "of_the_methods_but_Hartree–Fock": {"spread_in_%_of_r²SCAN's_distance": 0.0, "against_ZBL": "all stop the atoms closer together"}}, {"energy_eV": 3000, "distance_Å": {"r²SCAN": 0.1349, "LDA": 0.1348, "PBE0": 0.1349, "ωB97M-V": 0.1349, "Hartree–Fock": 0.1349, "MP2": 0.1348, "CCSD(T)": 0.1348, "ZBL": 0.1468, "Kr–C": 0.1391, "Molière": 0.1359}, "formulas'_errors_in_%_of_r²SCAN's_distance": {"ZBL": 8.9, "Kr–C": 3.1, "Molière": 0.8}, "of_the_methods_but_Hartree–Fock": {"spread_in_%_of_r²SCAN's_distance": 0.0, "against_ZBL": "all stop the atoms closer together"}}]}, "momentum_transfer_cross_section": {"about": "The classical scattering integral of 1 − cos θ over the impact area, at that energy in the centre-of-mass frame, by our own quadrature. A calculated curve counts only where it's positive, so the pair's attraction is left out. The nuclear stopping is the energy that the moving atom loses to one at rest, integrated over the impact area, and so is that area times half its loss in a head-on collision. It's for the elements' mean masses, and leaves out electronic stopping.", "values": [{"energy_eV": 100, "area_Å²": {"r²SCAN": 1.34, "LDA": 1.33, "PBE0": 1.34, "ωB97M-V": 1.33, "Hartree–Fock": 1.35, "MP2": 1.33, "CCSD(T)": 1.33, "ZBL": 1.56, "Kr–C": 1.37, "Molière": 1.62}, "formulas'_errors_in_%_of_r²SCAN's_area": {"ZBL": 16.5, "Kr–C": 2.5, "Molière": 21.3}, "nuclear_stopping": {"H on Bi": {"energy_in_the_laboratory_eV": 100, "eV_Å²": {"r²SCAN": 1.28, "ZBL": 1.49}}, "Bi on H": {"energy_in_the_laboratory_eV": 20832, "eV_Å²": {"r²SCAN": 266.0, "ZBL": 310.0}}}}, {"energy_eV": 300, "area_Å²": {"r²SCAN": 0.648, "LDA": 0.646, "PBE0": 0.648, "ωB97M-V": 0.647, "Hartree–Fock": 0.65, "MP2": 0.648, "CCSD(T)": 0.647, "ZBL": 0.754, "Kr–C": 0.671, "Molière": 0.758}, "formulas'_errors_in_%_of_r²SCAN's_area": {"ZBL": 16.4, "Kr–C": 3.7, "Molière": 17.0}, "nuclear_stopping": {"H on Bi": {"energy_in_the_laboratory_eV": 301, "eV_Å²": {"r²SCAN": 1.87, "ZBL": 2.17}}, "Bi on H": {"energy_in_the_laboratory_eV": 62497, "eV_Å²": {"r²SCAN": 387.0, "ZBL": 450.0}}}}, {"energy_eV": 1000, "area_Å²": {"r²SCAN": 0.25, "LDA": 0.25, "PBE0": 0.25, "ωB97M-V": 0.25, "Hartree–Fock": 0.251, "MP2": 0.25, "CCSD(T)": 0.25, "ZBL": 0.299, "Kr–C": 0.267, "Molière": 0.275}, "formulas'_errors_in_%_of_r²SCAN's_area": {"ZBL": 19.3, "Kr–C": 6.7, "Molière": 10.0}, "nuclear_stopping": {"H on Bi": {"energy_in_the_laboratory_eV": 1005, "eV_Å²": {"r²SCAN": 2.4, "ZBL": 2.87}}, "Bi on H": {"energy_in_the_laboratory_eV": 208322, "eV_Å²": {"r²SCAN": 498.0, "ZBL": 595.0}}}}, {"energy_eV": 3000, "area_Å²": {"r²SCAN": 0.0907, "LDA": 0.0907, "PBE0": 0.0907, "ωB97M-V": 0.0907, "Hartree–Fock": 0.0907, "MP2": 0.0907, "CCSD(T)": 0.0907, "ZBL": 0.109, "Kr–C": 0.0976, "Molière": 0.0951}, "formulas'_errors_in_%_of_r²SCAN's_area": {"ZBL": 20.5, "Kr–C": 7.6, "Molière": 4.8}, "nuclear_stopping": {"H on Bi": {"energy_in_the_laboratory_eV": 3014, "eV_Å²": {"r²SCAN": 2.61, "ZBL": 3.15}}, "Bi on H": {"energy_in_the_laboratory_eV": 624965, "eV_Å²": {"r²SCAN": 542.0, "ZBL": 652.0}}}}]}, "electronic_states": {"about": "In r²SCAN. The screening is the energy as a share of the bare nuclei's repulsion. The spin is the excess of electrons with one spin over those with the other, or 2S. Where S² is well over S(S + 1), the determinant mixes several spin states, and its spin needn't be the true ground state's. Other methods' spins are given where their lowest configuration's differs. A dipole is positive if the second atom's end is. The next configuration's energy is over the lowest's, and is given only where one that was run lies within 1 eV. It has to differ in its numbers of σ, π, δ or φ electrons, or of doubly filled orbitals.", "values": [{"distance_Å": 0.07, "screening": 0.52, "electrons": "30 σ, 34 π, 16 δ, 4 φ", "spin": 2, "S²": 2.01, "highest_filled_level_eV": -5.29, "dipole_D": -0.13, "next_configuration_eV": 0.2, "starts_tried": 10}, {"distance_Å": 0.1, "screening": 0.423, "electrons": "30 σ, 34 π, 16 δ, 4 φ", "spin": 2, "S²": 2.01, "highest_filled_level_eV": -5.3, "dipole_D": -0.12, "next_configuration_eV": 0.22, "starts_tried": 11}, {"distance_Å": 0.125, "screening": 0.36, "electrons": "30 σ, 34 π, 16 δ, 4 φ", "spin": 2, "S²": 2.01, "highest_filled_level_eV": -5.34, "dipole_D": -0.11, "next_configuration_eV": 0.29, "starts_tried": 11}, {"distance_Å": 0.15, "screening": 0.308, "electrons": "30 σ, 34 π, 16 δ, 4 φ", "spin": 2, "S²": 2.01, "highest_filled_level_eV": -5.37, "dipole_D": -0.12, "next_configuration_eV": 0.35, "starts_tried": 11}, {"distance_Å": 0.2, "screening": 0.229, "electrons": "30 σ, 34 π, 16 δ, 4 φ", "spin": 2, "S²": 2.01, "highest_filled_level_eV": -5.39, "dipole_D": -0.16, "next_configuration_eV": 0.39, "starts_tried": 10}, {"distance_Å": 0.25, "screening": 0.178, "electrons": "30 σ, 34 π, 16 δ, 4 φ", "spin": 2, "S²": 2.01, "highest_filled_level_eV": -5.43, "dipole_D": -0.23, "next_configuration_eV": 0.46, "starts_tried": 10}, {"distance_Å": 0.3, "screening": 0.143, "electrons": "30 σ, 34 π, 16 δ, 4 φ", "spin": 2, "S²": 2.01, "highest_filled_level_eV": -5.51, "dipole_D": -0.29, "next_configuration_eV": 0.6, "starts_tried": 10}, {"distance_Å": 0.35, "screening": 0.116, "electrons": "30 σ, 34 π, 16 δ, 4 φ", "spin": 2, "S²": 2.01, "highest_filled_level_eV": -5.59, "dipole_D": -0.3, "next_configuration_eV": 0.74, "starts_tried": 10}, {"distance_Å": 0.4, "screening": 0.0942, "electrons": "30 σ, 34 π, 16 δ, 4 φ", "spin": 2, "S²": 2.01, "highest_filled_level_eV": -5.63, "dipole_D": -0.29, "next_configuration_eV": 0.82, "starts_tried": 10}, {"distance_Å": 0.45, "screening": 0.0771, "electrons": "30 σ, 34 π, 16 δ, 4 φ", "spin": 2, "S²": 2.01, "highest_filled_level_eV": -5.65, "dipole_D": -0.3, "next_configuration_eV": 0.84, "starts_tried": 10}, {"distance_Å": 0.5, "screening": 0.0634, "electrons": "30 σ, 34 π, 16 δ, 4 φ", "spin": 2, "S²": 2.01, "highest_filled_level_eV": -5.65, "dipole_D": -0.35, "next_configuration_eV": 0.84, "starts_tried": 10}, {"distance_Å": 0.6, "screening": 0.0438, "electrons": "30 σ, 34 π, 16 δ, 4 φ", "spin": 2, "S²": 2.01, "highest_filled_level_eV": -5.7, "dipole_D": -0.58, "next_configuration_eV": 0.94, "starts_tried": 10}, {"distance_Å": 0.7, "screening": 0.0308, "electrons": "30 σ, 34 π, 16 δ, 4 φ", "spin": 2, "S²": 2.01, "highest_filled_level_eV": -5.85, "dipole_D": -0.89, "starts_tried": 10}, {"distance_Å": 0.8, "screening": 0.0217, "electrons": "30 σ, 34 π, 16 δ, 4 φ", "spin": 2, "S²": 2.01, "highest_filled_level_eV": -6.08, "dipole_D": -1.13, "starts_tried": 10}, {"distance_Å": 0.9, "screening": 0.0149, "electrons": "30 σ, 34 π, 16 δ, 4 φ", "spin": 2, "S²": 2.01, "highest_filled_level_eV": -5.91, "dipole_D": -1.21, "starts_tried": 10}, {"distance_Å": 1.0, "screening": 0.00978, "electrons": "30 σ, 34 π, 16 δ, 4 φ", "spin": 2, "S²": 2.01, "highest_filled_level_eV": -5.78, "dipole_D": -1.15, "starts_tried": 10}, {"distance_Å": 1.1, "screening": 0.00587, "electrons": "30 σ, 34 π, 16 δ, 4 φ", "spin": 2, "S²": 2.01, "highest_filled_level_eV": -5.67, "dipole_D": -1.0, "starts_tried": 10}, {"distance_Å": 1.2, "screening": 0.00292, "electrons": "30 σ, 34 π, 16 δ, 4 φ", "spin": 2, "S²": 2.01, "highest_filled_level_eV": -5.6, "dipole_D": -0.79, "starts_tried": 10}, {"distance_Å": 1.3, "screening": 0.000715, "electrons": "30 σ, 34 π, 16 δ, 4 φ", "spin": 2, "S²": 2.01, "highest_filled_level_eV": -5.55, "dipole_D": -0.55, "starts_tried": 8}, {"distance_Å": 1.4, "screening": -0.000904, "electrons": "30 σ, 34 π, 16 δ, 4 φ", "spin": 2, "S²": 2.01, "highest_filled_level_eV": -5.52, "dipole_D": -0.31, "starts_tried": 8}, {"distance_Å": 1.5, "screening": -0.00206, "electrons": "30 σ, 34 π, 16 δ, 4 φ", "spin": 2, "S²": 2.01, "highest_filled_level_eV": -5.5, "dipole_D": -0.06, "starts_tried": 8}]}, "convergence_with_the_basis": [{"distance_Å": 0.125, "r²SCAN_eV": {"double_zeta": 3446.9, "triple_zeta": 3445.1, "quadruple_zeta": 3444.8}, "triple_over_quadruple_in_%": 0.0}, {"distance_Å": 0.4, "r²SCAN_eV": {"double_zeta": 282.3, "triple_zeta": 281.6, "quadruple_zeta": 281.3}, "triple_over_quadruple_in_%": 0.1}, {"distance_Å": 0.8, "r²SCAN_eV": {"double_zeta": 32.7, "triple_zeta": 32.4, "quadruple_zeta": 32.29}, "triple_over_quadruple_in_%": 0.3}, {"distance_Å": 1.2, "r²SCAN_eV": {"double_zeta": 2.981, "triple_zeta": 2.908, "quadruple_zeta": 2.893}, "triple_over_quadruple_in_%": 0.5}], "against_VASP": {"about": "How close VASP's PAW files can come. These are other runs than those above: r²SCAN without spin and with Fermi smearing of 0.3 eV, for the pair and its atoms, so that both codes treat spin and occupations alike. The values are free energies. VASP had its PBE-made files, a cubic box of 11 Å and the stated cutoff. Its error is against PySCF with all electrons, and includes those of its frozen cores, its overlapping spheres, its cutoff and its box, and that of PySCF's basis. The box's reached 3.5% in tests with Cs, at 3 eV. VASP's error is given as a percentage only where the all-electron repulsion is over 3 eV. A null is a run that didn't converge or finish, as VASP's may not where its spheres overlap far.", "values": [{"distance_Å": 0.45, "all_electrons_eV": 203.4, "VASP_eV": {"H and Bi at 400 eV": 80.03, "H and Bi_d at 400 eV": 177.1, "H_h_GW and Bi_sv_GW at 900 eV": 220.5}, "error_in_%": {"H and Bi at 400 eV": -60.7, "H and Bi_d at 400 eV": -12.9, "H_h_GW and Bi_sv_GW at 900 eV": 8.4}}, {"distance_Å": 0.5, "all_electrons_eV": 150.3, "VASP_eV": {"H and Bi at 400 eV": 66.08, "H and Bi_d at 400 eV": 138.9, "H_h_GW and Bi_sv_GW at 900 eV": 166.8}, "error_in_%": {"H and Bi at 400 eV": -56.0, "H and Bi_d at 400 eV": -7.6, "H_h_GW and Bi_sv_GW at 900 eV": 11.0}}, {"distance_Å": 0.6, "all_electrons_eV": 85.97, "VASP_eV": {"H and Bi at 400 eV": 45.77, "H and Bi_d at 400 eV": 85.65, "H_h_GW and Bi_sv_GW at 900 eV": 96.24}, "error_in_%": {"H and Bi at 400 eV": -46.8, "H and Bi_d at 400 eV": -0.4, "H_h_GW and Bi_sv_GW at 900 eV": 11.9}}, {"distance_Å": 0.7, "all_electrons_eV": 51.38, "VASP_eV": {"H and Bi at 400 eV": 31.73, "H and Bi_d at 400 eV": 52.25, "H_h_GW and Bi_sv_GW at 900 eV": 56.06}, "error_in_%": {"H and Bi at 400 eV": -38.2, "H and Bi_d at 400 eV": 1.7, "H_h_GW and Bi_sv_GW at 900 eV": 9.1}}, {"distance_Å": 0.8, "all_electrons_eV": 31.17, "VASP_eV": {"H and Bi at 400 eV": 21.52, "H and Bi_d at 400 eV": 31.22, "H_h_GW and Bi_sv_GW at 900 eV": 32.97}, "error_in_%": {"H and Bi at 400 eV": -31.0, "H and Bi_d at 400 eV": 0.2, "H_h_GW and Bi_sv_GW at 900 eV": 5.8}}, {"distance_Å": 0.9, "all_electrons_eV": 18.58, "VASP_eV": {"H and Bi at 400 eV": 13.93, "H and Bi_d at 400 eV": 18.09, "H_h_GW and Bi_sv_GW at 900 eV": 19.26}, "error_in_%": {"H and Bi at 400 eV": -25.0, "H and Bi_d at 400 eV": -2.6, "H_h_GW and Bi_sv_GW at 900 eV": 3.7}}, {"distance_Å": 1.0, "all_electrons_eV": 10.45, "VASP_eV": {"H and Bi at 400 eV": 8.312, "H and Bi_d at 400 eV": 9.922, "H_h_GW and Bi_sv_GW at 900 eV": 10.72}, "error_in_%": {"H and Bi at 400 eV": -20.4, "H and Bi_d at 400 eV": -5.0, "H_h_GW and Bi_sv_GW at 900 eV": 2.6}}, {"distance_Å": 1.1, "all_electrons_eV": 5.129, "VASP_eV": {"H and Bi at 400 eV": 4.233, "H and Bi_d at 400 eV": 4.792, "H_h_GW and Bi_sv_GW at 900 eV": 5.238}, "error_in_%": {"H and Bi at 400 eV": -17.5, "H and Bi_d at 400 eV": -6.6, "H_h_GW and Bi_sv_GW at 900 eV": 2.1}}, {"distance_Å": 1.2, "all_electrons_eV": 1.65, "VASP_eV": {"H and Bi at 400 eV": 1.349, "H and Bi_d at 400 eV": 1.503, "H_h_GW and Bi_sv_GW at 900 eV": 1.706}}, {"distance_Å": 1.3, "all_electrons_eV": -0.605, "VASP_eV": {"H and Bi at 400 eV": -0.633, "H and Bi_d at 400 eV": -0.636, "H_h_GW and Bi_sv_GW at 900 eV": -0.563}}, {"distance_Å": 1.4, "all_electrons_eV": -2.036, "VASP_eV": {"H and Bi at 400 eV": -1.955, "H and Bi_d at 400 eV": -2.021, "H_h_GW and Bi_sv_GW at 900 eV": -2.002}}, {"distance_Å": 1.5, "all_electrons_eV": -2.908, "VASP_eV": {"H and Bi at 400 eV": -2.802, "H and Bi_d at 400 eV": -2.884, "H_h_GW and Bi_sv_GW at 900 eV": -2.881}}, {"distance_Å": 1.6, "all_electrons_eV": -3.4, "VASP_eV": {"H and Bi at 400 eV": -3.308, "H and Bi_d at 400 eV": -3.379, "H_h_GW and Bi_sv_GW at 900 eV": -3.379}}]}, "run_times": ["a free atom's levels in PySCF, in r²SCAN and then Hartree–Fock, to choose its frozen core, 2 runs (1 atoms): 2 to 11 s each on 16 vCPUs (AMD EPYC, Intel Xeon).", "all-electron runs of a free atom in PySCF: a search of its configurations in r²SCAN, and then LDA, PBE0, ωB97M-V, Hartree–Fock, MP2 and CCSD(T), 2 runs (1 atoms): 9 to 87 s each on 16 vCPUs (AMD EPYC).", "all-electron runs of the pair at each distance in PySCF: a search of its configurations in r²SCAN, and then LDA, PBE0, ωB97M-V, Hartree–Fock, MP2 and CCSD(T) (2 atoms): 1,454 s on 32 vCPUs (Intel Xeon).", "a search of the pair's configurations, in all-electron Hartree–Fock in PySCF (2 atoms): 327 s on 16 vCPUs (AMD EPYC).", "all-electron r²SCAN single points without spin in PySCF, of the pair and its atoms (2 atoms): 124 s on 16 vCPUs (Intel Xeon)."]}